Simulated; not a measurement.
{"formula": "Sc7C5", "space_group": "C2/m", "property": "plasma frequency and Fermi velocity", "method": {"name": "r²SCAN", "program": "The DFT code and BoltzTraP2 26.3.1", "known_error": "In our tests on 28 metals, its plasma frequencies missed the measured ones by 13% in the median and were mostly too high, most of all in the magnets Fe and FeSn, at 1.7 and 2.6 times the measured."}, "notes": ["BoltzTraP2 interpolated the bands from 946 irreducible k-points. The sums over the Fermi surface are at 300 K, without spin–orbit coupling. The plasma frequency is Drude's, unscreened. All electrons are taken to have one mean free path λ, which isn't calculated. Correlations that make electrons heavier are left out."], "structure": {"cell": {"a": 10.917, "b": 3.316, "c": 9.795, "beta": 106.17}, "sites": [["Sc", "2a", 0, 0, 0], ["Sc", "4i", 0.1511, 0, 0.5542], ["Sc", "4i", 0.2347, 0, 0.8642], ["Sc", "4i", 0.4541, 0, 0.714], ["C", "2d", 0, 0.5, 0.5], ["C", "4i", 0.1913, 0, 0.309], ["C", "4i", 0.3849, 0, 0.0746]], "relaxed_in": "r²SCAN", "starting_structure": "a calculated one from the Alexandria database"}, "values": {"plasma_frequency_eV": 1.84, "rms_fermi_velocity_1e5_m_per_s": 2.16, "resistivity_times_mean_free_path_1e-16_ohm_m2": 34.1, "lowest_plasma_frequency_eV": 1.39, "highest_plasma_frequency_eV": 2.31, "resistivity_times_mean_free_path_along_best_axis_1e-16_ohm_m2": 23.5, "resistivity_times_mean_free_path_along_worst_axis_1e-16_ohm_m2": 53.0}, "ground_state": {"method": "r²SCAN", "program": "dft", "energy_above_hull_meV_per_atom": 83, "magnetic_order": "none"}, "notes_on_the_results": {"notes": ["The plasma frequency is 2.31 eV along b, 1.71 at 2° from [10−1] and 1.39 at 8° from [101], with a root mean square of 1.84. On their own k-mesh, these sums have 0.39 states per eV and atom at the Fermi level.", "The resistivity times λ is 23.5 × 10⁻¹⁶ Ω m² along b, 37.5 at 7° from [10−1] and 53.0 along [101], with a harmonic mean of 34.1."]}, "run_times": {"this_property": ["r²SCAN single point with band energies, 5 runs (12 atoms, 288 k-points): from 9 s (bands at 148 k-points) to 27 s (bands at 946 k-points) on 16 vCPUs (AMD EPYC), summing to 93 s.", "BoltzTraP2, band interpolation and Boltzmann transport, 3 runs (12 atoms, 6 bands): from 3 s (148 irreducible k-points) to 6 s (946 irreducible k-points) on 4 vCPUs (AMD EPYC), summing to 12 s.", "Together these used 26 vCPU-minutes."]}}